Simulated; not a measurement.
{"formula": "SrTa4O11", "space_group": "P6_322", "property": "elastic stiffness", "method": {"name": "r²SCAN, from the stresses under strains of about 1% with the atoms relaxed, at 0 K", "program": "dft", "known_error": "In our tests of r²SCAN on semiconductors and insulators without moments, the bulk modulus was typically 6% from the measured one (167 crystals), and the shear modulus 4%, mostly too high (57)."}, "notes": ["The constants are the independent ones, in Voigt's notation, with x along a and y in the plane of a and b.", "The first three moduli are a polycrystal's, as Hill's means of Reuss's and Voigt's bounds, and they give the sound speeds and the Debye temperature. The hydrostatic bulk modulus is a single crystal's, in the limit of zero pressure. The minimum conductivity is Cahill's estimate of what vibrations alone would carry in the same solid fully disordered, at high temperature, and isn't the crystal's.", "An elastically stable crystal can still have unstable vibrations.", "The values leave out spin–orbit coupling.", "The remaining notes are on the crystal's structure and ground state.", "In a wide-gap oxide of Ti, V, Nb, Ta, Mo or W, the gap in r²SCAN is typically 0 to 15% below the measured edge of absorption, by our tests.", "With spin–orbit coupling a gap in r²SCAN is usually too narrow, so it needn't be nearer the real one than the gap without."], "caution": "Some of these results are doubtful; see the notes after them.", "values": {"bulk_modulus_GPa": 188, "shear_modulus_GPa": 36.7, "young_modulus_GPa": 103, "poisson_ratio": 0.41, "elastically_stable": true, "elastic_constants_GPa": {"C11": 213, "C12": 206, "C13": 117, "C33": 400, "C44": 96.5}, "density_g_per_cm3": 7.81, "hydrostatic_bulk_modulus_GPa": 187, "bulk_modulus_bounds_GPa": [187, 190], "shear_modulus_bounds_GPa": [8.3, 65.1], "universal_anisotropy_index": 34, "bulk_over_shear_modulus": 5.13, "young_moduli_along_x_y_z_GPa": [13.5, 13.5, 335], "linear_compressibilities_along_x_y_z_per_TPa": [2.02, 2.02, 1.32], "longitudinal_sound_speed_km_per_s": 5.51, "transverse_sound_speed_km_per_s": 2.17, "mean_sound_speed_km_per_s": 2.46, "debye_temperature_K": 310, "minimum_lattice_thermal_conductivity_W_per_m_K": 0.98}, "structure": {"cell": {"a": 6.263, "c": 12.356}, "sites": [["Sr", "2c", "1/3", "2/3", 0.25], ["Ta", "2d", "1/3", "2/3", 0.75], ["Ta", "6g", 0.6433, 0, 0], ["O", "4f", "1/3", "2/3", 0.0342], ["O", "6g", 0.2448, 0, 0], ["O", "12i", 0.0624, 0.4343, 0.6542]], "relaxed_in": "r²SCAN", "starting_structure": "a measured one from the Crystallography Open Database"}, "ground_state": {"method": "r²SCAN", "program": "dft", "energy_above_hull_meV_per_atom": 0, "magnetic_order": "none"}, "notes_on_the_results": {"notes": ["The crystal is so anisotropic that its polycrystal's shear modulus, and what follows from that, is only a rough guide."]}, "run_times": {"this_property": ["r²SCAN relaxation in a fixed cell for the elastic constants, 5 runs (32 atoms, 75 k-points): from 14 s (1 step) to 2.8 min (8 steps) on 16 vCPUs, summing to 6.9 min."]}}